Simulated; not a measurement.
{"formula": "Sr2ZnRhO6", "space_group": "R-3", "property": "band gap", "method": {"name": "HSE06, without phonons or spin–orbit coupling", "program": "dft", "known_error": "In our one test on a magnet of a 4d or 5d metal HSE06's gap was about 2 eV wider than the measured one, and in 44 magnetic insulators of 3d metals it missed by 0.7 eV on average."}, "notes": ["Whether the gap is direct is judged in the zone of the magnetic cell, which is twice as large as the crystal's primitive cell and folds its bands.", "The remaining notes are on the crystal's structure and ground state.", "r²SCAN can choose the wrong magnetic order, or give one to a crystal that really has none."], "caution": "Some of these results are doubtful; see the notes after them.", "structure": {"cell": {"a": 5.608, "c": 13.484}, "sites": [["Sr", "6c", 0, 0, 0.2499], ["Zn", "3a", 0, 0, 0], ["Rh", "3b", 0, 0, 0.5], ["O", "18f", 0.0125, 0.458, 0.2482]], "relaxed_in": "r²SCAN", "starting_structure": "a calculated one from the Alexandria database"}, "values": {"band_gap_eV": 1.17, "gap_type": "direct", "least_direct_gap_eV": 1.17}, "ground_state": {"method": "r²SCAN", "program": "dft", "energy_above_hull_meV_per_atom": 0, "band_gap_eV": 0.46, "magnetic_order": "antiferromagnetic"}, "notes_on_the_results": {"notes": ["HSE06 can hold up moments and open a false gap in a compound of a 4d or 5d metal that is really a metal, as many ruthenates and molybdates are.", "The remaining notes are on the crystal's structure and ground state.", "The ground state leaves out spin–orbit coupling, which is strong on Rh, and can change or remove the moments, and with them the order and any gap."]}, "run_times": {"this_property": ["HSE06 single point with band energies (20 atoms, 36 k-points, bands at 4 k-points, spin-polarised): 3.5 min on 16 vCPUs (AMD EPYC)."]}}